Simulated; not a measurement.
{"formula": "K4PtAs2", "space_group": "R-3m", "property": "band gap", "method": {"name": "HSE06, without phonons or spin–orbit coupling", "program": "dft", "known_error": "In our one test on a magnet of a 4d or 5d metal HSE06's gap was about 2 eV wider than the measured one, and in 44 magnetic insulators of 3d metals it missed by 0.7 eV on average."}, "notes": ["Whether the gap is direct is judged in the zone of the magnetic cell, which is twice as large as the crystal's primitive cell and folds its bands.", "HSE06 with spin–orbit coupling isn't set up here for magnets.", "Spin–orbit coupling, which is left out, may change this gap.", "The remaining notes are on the crystal's structure and ground state.", "The ground state's two gaps alone don't show whether spin–orbit coupling has inverted the bands.", "The magnetic orders were compared without spin–orbit coupling, which is strong on Pt, and can change which is lowest.", "r²SCAN+rVV10 can choose the wrong magnetic order, or give one to a crystal that really has none."], "caution": "Some of these results are doubtful; see the notes after them.", "structure": {"cell": {"a": 5.59, "c": 27.11}, "sites": [["K", "6c", 0, 0, 0.2101], ["K", "6c", 0, 0, 0.371], ["Pt", "3a", 0, 0, 0], ["As", "6c", 0, 0, 0.0863]], "relaxed_in": "r²SCAN+rVV10", "starting_structure": "a calculated one from the Alexandria database"}, "values": {"band_gap_eV": 0.79, "gap_type": "indirect", "least_direct_gap_eV": 0.95, "band_gap_with_spin_orbit_eV": null, "sizes_of_the_largest_moments_within_atomic_spheres_μB": {"Pt": 0.53, "As": 0.2}}, "ground_state": {"method": "r²SCAN+rVV10", "program": "dft", "energy_above_hull_meV_per_atom": 24, "band_gap_eV": 0.32, "band_gap_with_spin_orbit_eV": 0.21, "magnetic_order": "antiferromagnetic"}, "notes_on_the_results": {"notes": ["HSE06 can hold up moments and open a false gap in a compound of a 4d or 5d metal that is really a metal, as many ruthenates and molybdates are.", "The remaining notes are on the crystal's structure and ground state.", "A non-collinear magnetic order, of which none was calculated, is likely to be lower."]}, "run_times": {"this_property": ["HSE06 single point with band energies (14 atoms, 18 k-points, bands at 9 k-points, spin-polarised): 74 s on 16 vCPUs (Intel Xeon).", "HSE06 single point (14 atoms, 18 k-points, spin-polarised): 15 s on 16 vCPUs (AMD EPYC).", "Together these used 24 vCPU-minutes."]}}